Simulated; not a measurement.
{"formula": "CaFePoO6", "space_group": "P-31c", "property": "electric field gradients and quadrupole couplings", "method": {"name": "r²SCAN+U (U = 2.5 eV on Fe)", "program": "dft", "known_error": "In our tests on 74 crystals, none a known magnet or with a U, 83 quadrupole couplings lay typically 10% from the measured ones, but small ones can be far off, and in four salts with nearly degenerate d orbitals Fe's Mössbauer splittings were mostly 1.6 to 3 times too large."}, "notes": ["The gradients are for atoms at rest. Vzz is the tensor's principal value of largest size. A coupling is the size of eQVzz/h, for the isotope's tabulated quadrupole moment Q (Stone, IAEA, INDC(NDS)-0833, 2021).", "Spin–orbit coupling is left out, which can move the gradients at and beside Po. In our tests it moved some heavy elements' by next to nothing, and Bi's in Bi₂Se₃ by over half.", "We haven't compared a gradient at Po with measurement, so the known error doesn't cover it.", "The remaining notes are on the crystal's structure and ground state.", "Nearly all the compounds of Po from which the hull is built are copies of like elements' compounds, so a missing competing phase is likelier than usual.", "In our tests on oxides, the gap in r²SCAN with a U missed measured ones by 0.5 eV on average, and was about as often too wide as too narrow.", "r²SCAN+U can choose the wrong magnetic order, or give one to a crystal that really has none."], "caution": "The crystal's structure or ground state is in some doubt; see the notes after the results.", "structure": {"cell": {"a": 5.245, "c": 10.106}, "sites": [["Ca", "2b", 0, 0, 0], ["Fe", "2c", "1/3", "2/3", 0.25], ["Po", "2d", "2/3", "1/3", 0.25], ["O", "12i", 0.0142, 0.3758, 0.1407]], "relaxed_in": "r²SCAN+U (U = 2.5 eV on Fe)", "starting_structure": "a guess, made by putting other elements into another crystal's structure, with its cell estimated from like compounds, by learned potentials and a fit to DFT's volumes"}, "values": {"sites": {"Ca": {"Vzz_1e21_V_per_m2": -2.02, "asymmetry": 0.38, "isotope": "43Ca", "quadrupole_coupling_size_MHz": 1.99, "highest_NQR_line_MHz": 0.421}, "Fe": {"Vzz_1e21_V_per_m2": -0.92, "asymmetry": 0.76}, "Po": {"Vzz_1e21_V_per_m2": 20.0, "asymmetry": 0.2}, "O": {"Vzz_1e21_V_per_m2": 12.4, "asymmetry": 0.44, "isotope": "17O", "quadrupole_coupling_size_MHz": 7.68, "highest_NQR_line_MHz": 2.22}}}, "ground_state": {"method": "r²SCAN+U", "program": "dft", "energy_above_hull_meV_per_atom": 100, "magnetic_order": "ferromagnetic"}, "notes_on_the_results": {"notes": ["By Löwdin's projections, O's p orbital along the axis of Vzz holds 1.45 electrons, and the two across it 1.79 each on average. These counts move charge from anions to cations, so they compare only between sites with like neighbours, and to about 0.03 electron. In our tests such counts followed large changes of a gradient, but not always those of about 10%.", "The gradients are those of the magnetic state, whose order, uneven filling of the orbitals or slight distortion can give a site a gradient or an asymmetry that the structure's symmetry forbids. Where it makes a site's atoms differ, the largest is given. Vzz runs from −10.2 to +12.4 at O. An NQR line leaves out the hyperfine field of that order, which would split it.", "The remaining notes are on the crystal's structure and ground state.", "In its magnetic order, a distortion strains the crystal by up to 3.0% and shifts atoms by up to 0.09 Å, which is averaged out in the structure that is given.", "The electrons with a U may settle in several states, and this is the lowest that a search found in this cell."]}, "run_times": {"this_property": ["r²SCAN+U single point with electric field gradients (18 atoms, 180 k-points, spin-polarised): 20 s on 16 vCPUs (Intel Xeon).", "r²SCAN+U single point (18 atoms, 180 k-points, spin-polarised): 63 s on 16 vCPUs (Intel Xeon).", "Together these used 22 vCPU-minutes."]}}